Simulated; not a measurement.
{"formula": "Hf2TlC", "space_group": "P6_3/mmc", "property": "Seebeck coefficient against doping and temperature", "of": {"carriers": "electrons"}, "method": {"name": "Boltzmann equation at a constant relaxation time, on r²SCAN's bands with spin–orbit coupling", "program": "The DFT code and BoltzTraP2 26.3.1", "known_error": "In our tests on six undoped semimetals at 300 K, it had the wrong sign in four, and missed the measured coefficients by 9 to 177 μV/K. In later tests with the DFT code on ScAs and WSi₂, whose bands overlap by over 1 eV, it had the right signs, and missed their small coefficients by up to 7 μV/K. Our only test on a doped crystal whose bands overlap by over 0.1 eV in r²SCAN was Cu₃SbSe₄, which is really a semiconductor, and there it missed measured coefficients by up to 340 μV/K. Our checks add no k-points between the lines that a note describes, so a value can occasionally be off by several times what they show, above all where many bands cross near an edge, as in a supercell."}, "notes": ["Each mass is that of one parabolic band with as many electrons and the same conductivity or Seebeck coefficient. Those are of the electrons alone, and count the undoped crystal's own among them. The Seebeck mass is null where no such band was found.", "The values without an axis are for grains of all orientations side by side.", "While one sign of carrier conducts, the coefficient depends on how the relaxation time changes with energy, and not on its length. The second set of values has scattering in proportion to the density of states, which in doped crystals missed measurements by more, nearly always falling short, and sometimes had the wrong sign. Among undoped semimetals it had the measured sign in CoSi, NbP, NbAs, TaAs and ScAs, but on r²SCAN's bands not in Fe₂VAl.", "Doping only moves the Fermi level in the static crystal's bands, which is crude at 10²¹ per cm³. Phonon drag and polarons are left out, and whether the crystal can be so doped or so heated isn't calculated."], "caution": "Some of these results are doubtful; see the notes after them.", "structure": {"cell": {"a": 3.334, "c": 14.75}, "sites": [["Hf", "4f", "1/3", "2/3", 0.5818], ["Tl", "2c", "1/3", "2/3", 0.25], ["C", "2a", 0, 0, 0]], "relaxed_in": "r²SCAN", "starting_structure": "a calculated one from the Materials Project"}, "values": {"net_doping_per_cm3": [1e+18, 1e+19, 1e+20, 1e+21], "seebeck_coefficient_microvolt_per_K": {"300 K": [7, 7, 7, 4], "600 K": [12, 12, 12, 9], "900 K": [16, 16, 16, 14]}, "seebeck_coefficient_with_scattering_by_density_of_states_microvolt_per_K": {"300 K": [-6, -6, -5, 2], "600 K": [-9, -9, -8, -2], "900 K": [-10, -10, -9, -4]}, "seebeck_coefficient_by_axis_microvolt_per_K": {"a": {"300 K": [7, 7, 7, 5], "600 K": [13, 13, 13, 11], "900 K": [18, 18, 18, 17]}, "c": {"300 K": [12, 12, 11, -15], "600 K": [-2, -2, -3, -21], "900 K": [-17, -17, -18, -29]}}, "conductivity_over_relaxation_time_1e18_per_ohm_m_s": {"300 K": [330, 330, 330, 310], "600 K": [330, 330, 330, 320], "900 K": [340, 340, 330, 320]}, "conductivity_over_relaxation_time_by_axis_1e18_per_ohm_m_s": {"a": {"300 K": [470, 470, 470, 440], "600 K": [470, 470, 470, 440], "900 K": [480, 470, 470, 450]}, "c": {"300 K": [54, 53, 53, 52], "600 K": [55, 55, 55, 58], "900 K": [58, 58, 58, 62]}}, "undoped_seebeck_coefficient_microvolt_per_K": {"300 K": 7, "600 K": 12, "900 K": 16}, "undoped_seebeck_coefficient_with_scattering_by_density_of_states_microvolt_per_K": {"300 K": -6, "600 K": -9, "900 K": -10}, "undoped_seebeck_coefficient_by_axis_microvolt_per_K": {"a": {"300 K": 7, "600 K": 13, "900 K": 18}, "c": {"300 K": 12, "600 K": -2, "900 K": -17}}, "undoped_conductivity_over_relaxation_time_1e18_per_ohm_m_s": {"300 K": 330, "600 K": 330, "900 K": 340}, "undoped_conductivity_over_relaxation_time_by_axis_1e18_per_ohm_m_s": {"a": {"300 K": 470, "600 K": 470, "900 K": 480}, "c": {"300 K": 54, "600 K": 55, "900 K": 58}}, "undoped_carriers_of_each_sign_per_cm3": {"300 K": 8.1e+21, "600 K": 8.1e+21, "900 K": 8.1e+21}, "fermi_level_above_the_conduction_band_bottom_eV": {"300 K": [1.24, 1.24, 1.25, 1.32], "600 K": [1.24, 1.24, 1.25, 1.32], "900 K": [1.25, 1.25, 1.26, 1.33]}, "conductivity_mass_in_electron_masses": {"300 K": [1.7, 1.7, 1.7, 1.9], "600 K": [1.7, 1.7, 1.7, 1.8], "900 K": [1.6, 1.7, 1.7, 1.8]}, "seebeck_mass_in_electron_masses": {"300 K": [null, null, null, null], "600 K": [null, null, null, null], "900 K": [null, null, null, null]}, "overlap_of_these_bands_eV": 2.37}, "ground_state": {"method": "r²SCAN", "program": "dft", "energy_above_hull_meV_per_atom": 0, "magnetic_order": "none"}, "notes_on_the_results": {"notes": ["The undoped crystal's own electrons and holes change the coefficient by 10 μV/K or more up to 10²¹ per cm³ at 300 K, up to 10²¹ at 600 K and up to 10²¹ at 900 K, and the second set's often at heavier doping and lower temperature too. Those values, of which some even have their sign reversed, hang on the overlap, and on giving electrons and holes the same relaxation time. r²SCAN can close a real gap. HSE06 gives these bands no gap.", "The bands have an overlap of 2.37 eV, against an overlap of 2.51 eV without spin–orbit coupling. A narrow gap or an overlap can change much with the method, and these results with it.", "The sums count the calculated bands' states within 1.2 eV of the band edges, with BoltzTraP2's limit on the Fermi function's argument (fd._FD_XMAX) set to 60. For the second set, our script finds the mean squared velocity at each energy in bins of 0.005 meV, on up to eight randomly shifted k-meshes.", "BoltzTraP2 interpolated the bands from 2,015 k-points that symmetry leaves distinct, and misses further points in and around the overlap by about 3 meV. The crystal's lattice planes lie up to 14.8 Å apart, so each k-point near a band edge was put on a line of 12 across the zone, at right angles to those planes. As a check, the sums were repeated with lines of half as many, and with a Fourier series that is smoother from one line to the next, and on a coarser mesh of the interpolated bands, each time with other random shifts. That changes the given tables of Seebeck coefficients and conductivities by 1% or less, with a coefficient's size taken as at least 86 μV/K and at most 500.", "If the real crystal has a gap, even HSE06 may leave it too narrow or closed, since the structure was relaxed without one, which can move the bonds that set it.", "The undoped values hang on the overlap, and the coefficient above all on the assumption that electrons and holes have the same relaxation time. At 300, 600 and 900 K the two sets disagree even in its sign, so the bands alone don't settle it.", "No doping that was calculated gives the coefficient the carriers' own sign, so they have no power factor."]}, "run_times": {"this_property": ["r²SCAN+SOC single point with band energies, 4 runs (8 atoms, 432 k-points): from 8 s (bands at 32 k-points) to 45 s (bands at 251 k-points) on 16 vCPUs (AMD EPYC), summing to 2.1 min.", "r²SCAN+SOC single point with band energies, 6 runs (8 atoms, 432 k-points): from 3.4 min (bands at 218 k-points) to 6.0 min (bands at 219 k-points) on 4 vCPUs (Intel Xeon), summing to 27 min.", "BoltzTraP2, band interpolation and Boltzmann transport, 4 runs (8 atoms, 10 bands): from 1.9 min to 3.7 min (both of those: 2,015 irreducible k-points) on 4 vCPUs (AMD EPYC), summing to 12 min.", "Together these used 3.2 vCPU-hours."]}}